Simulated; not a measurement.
{"formula": "Sc3AgC", "space_group": "I4/mcm", "property": "optical response and colour of a metal", "method": {"name": "r²SCAN", "program": "dft", "known_error": "In our tests on 21 metals, its reflectance near 633 nm missed the measured one by 4 percentage points in the median, but by 19 to 28 in copper, TiN and AuAl₂, and in an earlier test by 38 in VN."}, "notes": ["The spectrum is that of independent particles, without local fields or spin–orbit coupling. The free electrons' damping isn't calculated, but taken as 0.1 eV. The transitions between bands are smeared by 0.1 eV, and their lifetimes, which would smooth peaks and dips, are left out.", "A reflectance is a flat surface's at normal incidence, and the colour is that of its mirror reflection in daylight. They and ε are means over polarisations. The film is free-standing and has that mean ε, and the sunlight is AM1.5G. The sphere is far smaller than the wavelength, and a value for a range is a mean over photon energy. The dip is the lowest clear local minimum from 390 to 750 nm, and its place is only rough.", "r²SCAN puts the filled d bands of Ag too high, so any transitions from them begin too low, in a true metal by some tenths of an eV. These are the figures of the magnetic order that is given, and can change much with that order. The plasma energy and colour can be far off if the moments are false.", "The lowest plasmon is taken as the first energy at which ε₁ rises through zero with an ε₂ under 2, or under 5 if that zero is sharp. The strongest peak of energy loss can lie far higher. Over 8 eV ε₁ often grazes zero, so the plasmon can be many eV wide, and another zero could have counted. Its energy hasn't been tested against measurement."], "caution": "The crystal's structure or ground state is in some doubt; see the notes after the results.", "values": {"unscreened_plasma_energy_of_free_electrons_eV": 2.38, "polarisation_of_plasmon_and_onset": "none, as they are those of the mean ε", "lowest_plasmon_eV": 13.1, "interband_onset_eV": null, "reflectance_percent": {"450 nm": 51, "550 nm": 49, "633 nm": 42, "650 nm": 40}, "permittivity_at_633_nm": {"ε1": 12, "ε2": 13}, "dip_in_reflectance": {"wavelength_nm": 700, "reflectance_percent": 37}, "interband_ε2": {"0.5 eV": 30, "0.75 eV": 16, "1 eV": 13, "1.25 eV": 11, "1.5 eV": 13, "2 eV": 15, "3 eV": 12, "5 eV": 8.7}, "colour_CIELAB": {"L*": 74, "a*": -2, "b*": -3, "C*": 3}, "sunlight_absorbed_by_an_opaque_piece_percent": 55, "daylight_through_a_10_nm_film_percent": 25, "width_of_hyperbolic_range_eV": 0.0, "absorption_of_a_small_sphere_in_water_um2_per_um3": {"400 to 700 nm": 15, "700 to 1350 nm": 7.4}, "mean_interband_ε2_from_800_to_2500_nm": 15}, "structure": {"cell": {"a": 6.328, "c": 9.102}, "sites": [["Sc", "4a", 0, 0, 0.25], ["Sc", "8h", 0.2025, 0.7025, 0], ["Ag", "4b", 0, 0.5, 0.25], ["C", "4c", 0, 0, 0]], "relaxed_in": "r²SCAN", "starting_structure": "a calculated one from the Open Quantum Materials Database"}, "ground_state": {"method": "r²SCAN", "program": "dft", "energy_above_hull_meV_per_atom": 0, "magnetic_order": "ferromagnetic", "kind_of_order_is_decided_in_this_method": false}, "notes_on_the_results": {"notes": ["The mean ε₁ first rises through zero at 0.88 eV, but with an ε₂ of 15 that is too damped to count as a plasmon. The lowest zero that is sharp, or has little loss, is the plasmon at 13.10 eV.", "Up to 8 eV, the mean ε₂ of the transitions between bands has local peaks of 19 at 2.2 eV and 9.2 at 5.1 eV. It is already over 1 at 0.3 eV, the lowest energy that is looked at, so no onset is given. A clear window, in which it stays under 1 just above the plasmon, is looked for only where the plasmon lies under 5 eV.", "At 633 nm, depending on the polarisation, it reflects 41% across c and 44% along c, a contrast of 4 points by the unrounded values.", "Between 0.5 and 5 eV, a small sphere of it in water absorbs with its most prominent peak at 3.87 eV, where its cross-section for each volume is 59 μm² per μm³ and ε is −0.72 + 5.2i for the polarisation that absorbs most. The sphere's plasmon needs ε₁ near −3.5 and a small ε₂.", "From 5.14 eV to 5.77 eV, ε₁ is negative for one polarisation and positive for another, and that is the widest of several such stretches. But to count as hyperbolic it has to be larger in size than ε₂ in both, and no such range is 0.05 eV wide. Within that stretch it comes nearest at 5.32 eV, where ε is 0.62 + 7.0i across c and −3.8 + 8.2i along c.", "The remaining notes are on the crystal's structure and ground state.", "The crystal's relaxation began in space group C2/c with 10 atoms in the primitive cell, and ended within 0.03 Å of the higher symmetry of space group I4/mcm.", "The magnetic order is undecided, since a rougher run with opposed spins, which are slight within the atomic spheres, ended near or below parallel spins and wasn't followed up. DFT often gives a metal weak moments that the real one lacks, so this one's may not be real."]}, "run_times": {"this_property": ["r²SCAN single point with independent-particle optics (10 atoms, 8×8×8 k-mesh, 142 bands, k·p interpolation between the k-points, spin-polarised): 72 s on 16 vCPUs (AMD EPYC)."]}}